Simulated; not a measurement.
{"formula": "LiGeSe2", "space_group": "P-1", "property": "orbital make-up of the electronic states", "method": {"name": "r²SCAN, with Löwdin's projections of the states", "program": "our DFT code", "known_error": "In our tests on 61 crystals, our DFT code and VASP agreed within 0.05 eV on a centre and 1 point on a share nine times in ten, but another choice of orbitals often changes a share by 10 to 60% of itself, and typically moves a centre by 0.1 eV, or by 0.3 for an early metal's d and 0.7 for a metal's p."}, "notes": ["Our DFT code projects the states on free atoms' orbitals, made orthogonal by Löwdin's method, and our own script averages over energy, so counts and shares are approximate.", "A shell's centre is the mean energy of the middle 80% of its filled states, over all its element's atoms, and its marks are the means around their 10% and 90% points. Its count includes its share of the bonds, so a formally empty shell has one too.", "Energies are from the valence-band top, and states are counted down to −17 eV. A shell may have gaps between its marks, so its centre is a mean and needn't be a level. Weight in a distant band can pull a mark far out, and the centre too.", "The shares of the highest filled and the lowest empty state are means over any states that are degenerate with them. Those within 0.3 eV can differ, since a flatter band nearby can outweigh that state.", "The rest of the states lies in shells that aren't named, such as most elements' outer s, or in no orbital, as between the atoms. Most metals' empty p shells aren't projected on, so their neighbours' counts and shares take in part of that weight.", "These states are calculated without spin–orbit coupling, which would split Se 4p.", "The remaining notes are on the crystal's structure and ground state.", "The gap in r²SCAN is typically 20 to 30% too narrow, by our tests."], "values": {"filled_shells": {"Ge 4s": {"electrons_per_atom": 1.3, "centre_eV": -9.21, "lower_mark_eV": -14.1, "upper_mark_eV": -5.3}, "Ge 4p": {"electrons_per_atom": 2.4, "centre_eV": null, "lower_mark_eV": null, "upper_mark_eV": -1.8}, "Se 4p": {"electrons_per_atom": 4.6, "centre_eV": -2.12, "lower_mark_eV": -5.0, "upper_mark_eV": -0.5}}, "shares_within_0.3_eV_of_the_valence_band_top_percent": {"Se 4p": 94, "Ge 4p": 3, "Ge 4s": 1, "the rest": 2}, "shares_within_0.3_eV_of_the_conduction_band_bottom_percent": {"Se 4p": 45, "Ge 4s": 29, "Ge 4p": 14, "the rest": 12}, "shares_of_the_highest_filled_state_percent": {"Se 4p": 96, "Ge 4p": 2, "Ge 4s": 1, "the rest": 2}, "shares_of_the_lowest_empty_state_percent": {"Se 4p": 40, "Ge 4s": 26, "Ge 4p": 20, "the rest": 15}}, "structure": {"cell": {"a": 6.873, "b": 8.739, "c": 10.722, "alpha": 74.21, "beta": 76.09, "gamma": 68.93}, "sites": [["Li", "1a", 0, 0, 0], ["Li", "1f", 0.5, 0, 0.5], ["Li", "2i", 0.0093, 0.3525, 0.6913], ["Li", "2i", 0.4697, 0.3136, 0.176], ["Ge", "2i", 0.0405, 0.0275, 0.2948], ["Ge", "2i", 0.0521, 0.742, 0.5962], ["Ge", "2i", 0.0674, 0.616, 0.947], ["Se", "2i", 0.231, 0.3289, 0.4197], ["Se", "2i", 0.2391, 0.1417, 0.0957], ["Se", "2i", 0.2438, 0.0181, 0.7482], ["Se", "2i", 0.2605, 0.6643, 0.0712], ["Se", "2i", 0.2735, 0.5305, 0.7441], ["Se", "2i", 0.2945, 0.7849, 0.3965]], "relaxed_in": "r²SCAN", "starting_structure": "a measured one from the Crystallography Open Database"}, "ground_state": {"method": "r²SCAN", "program": "our DFT code", "energy_above_hull_meV_per_atom": 0, "magnetic_order": "none"}, "notes_on_the_results": {"notes": ["Part of Ge 4p lies far down, among the s bands, which pull its lower mark down to −12.8 eV, and can pull its centre too, which comes out at −4.96 eV, so neither is given as a value."]}, "run_times": {"this_property": ["Our DFT code, r²SCAN single point with density of states (24 atoms, 48 k-points, 378-point k-mesh for the density of states): 2.4 min on 16 vCPUs (AMD EPYC)."]}}